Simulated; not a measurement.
{"formula": "Y2NiSn2", "space_group": "C2/m", "property": "orbital make-up of the electronic states", "method": {"name": "r²SCAN, with Löwdin's projections of the states", "program": "our DFT code", "known_error": "In our tests on 61 crystals, our DFT code and VASP agreed within 0.05 eV on a centre and 1 point on a share nine times in ten, but another choice of orbitals often changes a share by 10 to 60% of itself, and typically moves a centre by 0.1 eV, or by 0.3 for an early metal's d and 0.7 for a metal's p."}, "notes": ["Our DFT code projects the states on free atoms' orbitals, made orthogonal by Löwdin's method, and our own script averages over energy, so counts and shares are approximate.", "A shell's centre is the mean energy of the middle 80% of its filled states, over all its element's atoms, and its marks are the means around their 10% and 90% points. Its count includes its share of the bonds, so a formally empty shell has one too.", "Energies are from the Fermi level, and states are counted down to −12 eV, or −17 for Y 4d, Sn 5s and Sn 5p. A shell may have gaps between its marks, so its centre is a mean and needn't be a level. Weight in a distant band can pull a mark far out, and the centre too.", "Densities of states are of both spins, and are converged to about 5%, except beside narrow peaks and in dips. Those at the Fermi level are averaged over about 0.1 eV, so beside a steep edge they take in its tail.", "The rest of the states lies in shells that aren't named, such as most elements' outer s, or in no orbital, as between the atoms. Most metals' empty p shells aren't projected on, so their neighbours' counts and shares take in part of that weight.", "The d shell of Y is wide enough to take in part of the neighbours' states, so its weight in the filled states and at the Fermi level can be too high.", "These states are calculated without spin–orbit coupling, which would split Sn 5p."], "caution": "The crystal's structure or ground state is in some doubt; see the notes after the results.", "structure": {"cell": {"a": 10.884, "b": 4.447, "c": 10.801, "beta": 117.31}, "sites": [["Y", "4i", 0.0021, 0, 0.3324], ["Y", "4i", 0.1855, 0, 0.1116], ["Ni", "4i", 0.2782, 0, 0.6588], ["Sn", "4i", 0.3396, 0, 0.4397], ["Sn", "4i", 0.4804, 0, 0.1258]], "relaxed_in": "r²SCAN", "starting_structure": "a calculated one from the Alexandria database"}, "values": {"filled_shells": {"Y 4d": {"electrons_per_atom": 2.1, "centre_eV": -2.05, "lower_mark_eV": -6.4, "upper_mark_eV": -0.2}, "Ni 3d": {"electrons_per_atom": 8.9, "centre_eV": -1.75, "lower_mark_eV": -2.7, "upper_mark_eV": -0.9}, "Sn 5s": {"electrons_per_atom": 1.3, "centre_eV": -7.8, "lower_mark_eV": -9.2, "upper_mark_eV": -4.6}, "Sn 5p": {"electrons_per_atom": 3.1, "centre_eV": -2.64, "lower_mark_eV": -5.1, "upper_mark_eV": -0.9}}, "states_at_the_fermi_level_per_eV_per_atom": 0.62, "mean_states_per_eV_per_atom_in_ranges_from_the_fermi_level": {"−1.5 to 0 eV": 0.87, "−0.3 to 0 eV": 0.63, "0 to 0.3 eV": 0.5, "0 to 1.5 eV": 0.52}, "shares_at_the_fermi_level_percent": {"Y 4d": 58, "Ni 3d": 18, "Sn 5p": 16, "Sn 5s": 1, "the rest": 7}, "states_at_the_fermi_level_per_eV_per_atom_of_its_element": {"Y 4d": 0.89, "Ni 3d": 0.55, "Sn 5s": 0.019, "Sn 5p": 0.25}}, "ground_state": {"method": "r²SCAN", "program": "our DFT code", "energy_above_hull_meV_per_atom": 19, "magnetic_order": "ferromagnetic", "kind_of_order_is_decided_in_this_method": false}, "notes_on_the_results": {"notes": ["Within 1.5 eV of the Fermi level the density of states, per eV and atom and averaged over about 0.1 eV, is highest (1.92) at the lower end of that range. Within 1.5 eV of the Fermi level it is lowest (0.43) at +1.45 eV.", "The remaining notes are on the crystal's structure and ground state.", "The magnetic order is undecided, since the lowest states are too close to rank with confidence. DFT often gives a metal weak moments that the real one lacks, so this one's may not be real."]}, "run_times": {"this_property": ["Our DFT code, r²SCAN single point with density of states (10 atoms, 9×9×9 k-mesh, 16×16×16 k-mesh for the density of states, spin-polarised): 5.5 min on 16 vCPUs (AMD EPYC)."]}}